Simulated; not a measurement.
{"material": "amorphous Al₂Ti₂O₇ on monolayer WS₂", "family": "amorphous insulators on monolayer channels", "design": {"channel": "WS2", "host": "Ti", "guest": "Al", "share": 0.5, "nitrogen": 0}, "what": "one periodic stack of amorphous Al₂Ti₂O₇ and monolayer WS₂, with two interfaces", "formula": "Al22Ti22W12H8O81S24", "method": "A stack is periodic, with one perfect trigonal prismatic sheet of 12 formula units between the two faces of a film of the insulator. The film was melted and quenched alone by the learned potential PET-MAD, with every mass set to 25 u, and four hydrogens on each face, which extra anions balance (two H₂O in an oxide). Restraints kept it within 21 Å, the anions apart, and each hydrogen on an anion near its face. That potential, with D3's dispersion, laid the sheet on the film and set the stack's height. Then r²SCAN+rVV10 relaxed its atoms for up to about eight steps at Γ, and r²SCAN at one other k-point lined up the sheet and the film's middle by the potentials at their atoms. The insulator's edges are medians over 6 cells of the glass alone, which PET-MAD quenched and r²SCAN relaxed. They are from PBE0 with 1/ε∞ of exact exchange, in one snapshot of PET-MAD's zero-point and 300 K vibrations. The sheet is cut from the 2H crystal, as r²SCAN+rVV10 relaxes that. Its edges are the free sheet's in HSE06, each moved as spin–orbit coupling moves r²SCAN's. The code is our DFT code, but for the crystal, the spin–orbit shifts and the glass's ε∞, which are VASP's.", "check_against_measurements": {"summary": "This method failed its check, against 20 barriers for holes by photoemission on MoS₂ and WS₂ of one or more layers. A change of insulator was 1.31 eV off (root mean square), where 0.5 was allowed and predicting no change gives 1.28. The values were 1.0 eV off, and the worst, one each of TiO₂ and ZnO, 2.5 eV. Three changes of channel on silica were 0.95 eV off, against 0.57. Six conduction edges by internal photoemission were from 0.4 eV too low to 1.4 eV too high. These figures are from before hydrogen was tethered to the anions in the melt. The channel's gap, which the barrier for electrons subtracts, is unchecked, as are the density, the permittivity and the bonds.", "properties": {}}, "caveats": ["The barriers rest on the dipoles of the film's faces, which the potential and the assumed amount of hydrogen set, and the standard errors leave that out. The potential feels no long-range field, and nothing keeps a film unpolarised. So a stack's barriers are for the film's middle, between faces whose own can differ by 2 eV. An insulator that is grown on a sheet may meet it quite differently, and its screening of the sheet's gap isn't included.", "A stack has a gap if r²SCAN gives it over 0.3 eV at its one k-point. The others are averaged in, and the mean is unsound if they are the majority.", "By our own rule, a cell is partly crystallised if its cations' strongest Bragg peak is over half a perfect crystal's. Glassy ones have 0.15 to 0.4 of it, and some lie between.", "The hybrid's gaps of these glasses can miss those of real films by about 2 eV either way. Silica's is 9.9 eV against a measured 8.9 (Afanas'ev and Stesmans, 2000).", "The quick quench leaves defects in some films, such as molecules of water, or silicon with under four anions."], "against_photoemission": "This very pair wasn't compared. In the check's Al₂O₃ on monolayer WS₂, the barrier for holes is 0.32 eV above one group's measured value. This design may miss by another amount.", "this_stack": {"electron_barrier_ev": 0.523, "hole_barrier_ev": 2.952, "r2scan_gap_at_one_k_point_ev": 1.843}, "mean_of_all_stacks": {"electron_barrier_ev": 0.71, "hole_barrier_ev": 2.771, "percent_with_a_gap": 100.0}, "partly_crystallised": false, "strongest_bragg_peak_of_the_cations": 0.171, "closest_pair_across_without_hydrogen": {"atoms": "S–O", "angstrom": 2.84}, "hydrogens_on_no_anion": 0, "oxygens_with_two_or_more_hydrogens": 0, "quench_ps": 14.1, "structure_from_learned_potential": {"lattice_angstrom": [[10.97, 0.0, 0.0], [-5.485, 9.5, 0.0], [0.0, 0.0, 26.414]], "sites_fractional": [["W", 0.1591, 0.6592, 0.0586], ["S", 0.8263, 0.3269, 0.9999], ["S", 0.8258, 0.3272, 0.1181], ["W", 0.3259, 0.9929, 0.0583], ["S", 0.9926, 0.6594, 0.9995], ["S", 0.993, 0.6602, 0.1178], ["W", 0.1593, 0.1596, 0.0579], ["S", 0.8266, 0.8273, 0.9994], ["S", 0.8261, 0.8268, 0.1177], ["W", 0.3248, 0.4923, 0.0581], ["S", 0.9926, 0.161, 0.9994], ["S", 0.9942, 0.1604, 0.1179], ["W", 0.4933, 0.8281, 0.058], ["S", 0.1579, 0.4926, 0.9998], ["S", 0.1611, 0.4941, 0.1181], ["W", 0.4922, 0.3265, 0.0582], ["S", 0.1595, 0.9927, 0.999], ["S", 0.1598, 0.9939, 0.1174], ["W", 0.6609, 0.6605, 0.0584], ["S", 0.3263, 0.3273, 0.9987], ["S", 0.3254, 0.3261, 0.1166], ["W", 0.8267, 0.9939, 0.0588], ["S", 0.4939, 0.6607, 0.9998], ["S", 0.4929, 0.6607, 0.1161], ["W", 0.6595, 0.16, 0.0589], ["S", 0.3255, 0.8255, 0.9991], ["S", 0.3263, 0.8264, 0.1174], ["W", 0.8256, 0.4933, 0.0588], ["S", 0.4932, 0.16, 0.9994], ["S", 0.4919, 0.1603, 0.1175], ["W", 0.993, 0.8268, 0.0585], ["S", 0.6595, 0.4935, 0.9993], ["S", 0.6577, 0.4935, 0.1176], ["W", 0.9927, 0.3268, 0.0591], ["S", 0.6604, 0.9944, 0.9995], ["S", 0.6592, 0.9928, 0.1178], ["O", 0.4882, 0.7806, 0.2276], ["O", 0.7735, 0.7489, 0.4721], ["O", 0.7085, 0.8728, 0.3568], ["O", 0.6185, 0.3228, 0.5942], ["Ti", 0.3242, 0.1092, 0.4255], ["Al", 0.6563, 0.9432, 0.4054], ["O", 0.8137, 0.0488, 0.7201], ["O", 0.6678, 0.2133, 0.4902], ["Al", 0.0765, 0.5629, 0.7813], ["O", 0.0789, 0.4328, 0.3569], ["Al", 0.1246, 0.6441, 0.4856], ["O", 0.2969, 0.7897, 0.4994], ["Al", 0.1806, 0.5594, 0.5884], ["Ti", 0.7494, 0.4592, 0.8007], ["Ti", 0.2565, 0.1471, 0.3118], ["O", 0.9217, 0.161, 0.3376], ["Ti", 0.3368, 0.0566, 0.6685], ["O", 0.0962, 0.2374, 0.7527], ["Al", 0.4137, 0.8145, 0.6563], ["O", 0.2659, 0.4567, 0.5827], ["O", 0.9307, 0.5223, 0.3002], ["O", 0.6922, 0.2755, 0.8108], ["Ti", 0.8504, 0.6854, 0.5151], ["O", 0.9051, 0.0197, 0.6323], ["Ti", 0.367, 0.8966, 0.3536], ["Ti", 0.6079, 0.8415, 0.2941], ["O", 0.9599, 0.8898, 0.5437], ["O", 0.3426, 0.2169, 0.6486], ["O", 0.0006, 0.9501, 0.7288], ["O", 0.9286, 0.1754, 0.5307], ["Al", 0.6478, 0.8943, 0.7289], ["O", 0.1397, 0.1392, 0.5688], ["O", 0.0932, 0.493, 0.7185], ["Al", 0.3846, 0.7311, 0.4577], ["O", 0.6315, 0.7352, 0.7454], ["O", 0.6821, 0.9325, 0.4715], ["O", 0.3548, 0.4749, 0.3856], ["Ti", 0.6628, 0.2322, 0.6419], ["O", 0.7068, 0.4831, 0.5121], ["O", 0.7229, 0.1298, 0.6042], ["O", 0.3089, 0.5364, 0.9028], ["Al", 0.9648, 0.5145, 0.6872], ["O", 0.999, 0.6973, 0.4758], ["O", 0.2137, 0.6027, 0.4373], ["Ti", 0.3583, 0.9009, 0.5604], ["O", 0.1613, 0.004, 0.4697], ["O", 0.4807, 0.1058, 0.3982], ["O", 0.1367, 0.7501, 0.7716], ["O", 0.2393, 0.7323, 0.3326], ["O", 0.4677, 0.8454, 0.4073], ["O", 0.0112, 0.3167, 0.4375], ["O", 0.8081, 0.5657, 0.8589], ["O", 0.4503, 0.2609, 0.4654], ["O", 0.4878, 0.6342, 0.2987], ["Al", 0.2527, 0.5957, 0.854], ["Al", 0.653, 0.215, 0.4208], ["Ti", 0.9824, 0.0903, 0.6995], ["O", 0.6573, 0.6671, 0.5598], ["O", 0.7785, 0.9287, 0.2667], ["O", 0.4554, 0.3969, 0.5546], ["Ti", 0.3447, 0.8585, 0.7776], ["Ti", 0.5659, 0.135, 0.7708], ["Al", 0.9429, 0.036, 0.5648], ["Ti", 0.2463, 0.2856, 0.6144], ["Al", 0.7289, 0.9785, 0.6219], ["O", 0.0837, 0.0636, 0.2889], ["O", 0.6116, 0.4681, 0.7672], ["O", 0.7894, 0.3624, 0.3864], ["Al", 0.3748, 0.4847, 0.5245], ["Al", 0.6584, 0.7839, 0.5114], ["O", 0.3527, 0.7734, 0.717], ["O", 0.0721, 0.5666, 0.8525], ["O", 0.2212, 0.9137, 0.3931], ["O", 0.1463, 0.8151, 0.5636], ["O", 0.414, 0.0451, 0.8067], ["O", 0.7431, 0.9305, 0.5587], ["O", 0.265, 0.1842, 0.3792], ["O", 0.4698, 0.6616, 0.4967], ["O", 0.2348, 0.3889, 0.4826], ["O", 0.3555, 0.0675, 0.548], ["O", 0.8618, 0.6348, 0.5886], ["O", 0.7427, 0.1256, 0.4053], ["Ti", 0.9069, 0.0012, 0.323], ["Ti", 0.0287, 0.8334, 0.4108], ["Al", 0.9102, 0.2809, 0.3807], ["O", 0.1987, 0.5486, 0.2563], ["O", 0.9004, 0.5058, 0.7611], ["O", 0.3412, 0.0317, 0.3007], ["O", 0.1475, 0.9054, 0.6505], ["Al", 0.3694, 0.5981, 0.2428], ["Ti", 0.0851, 0.8454, 0.7203], ["O", 0.3522, 0.7668, 0.831], ["Ti", 0.7118, 0.0791, 0.5185], ["Al", 0.1896, 0.441, 0.4113], ["O", 0.3672, 0.4787, 0.7159], ["O", 0.4013, 0.4902, 0.204], ["Ti", 0.5539, 0.5583, 0.7225], ["Al", 0.8095, 0.513, 0.3535], ["O", 0.535, 0.9654, 0.5396], ["Ti", 0.4699, 0.4812, 0.3361], ["O", 0.5389, 0.1676, 0.7001], ["O", 0.6423, 0.4956, 0.3455], ["O", 0.9727, 0.9385, 0.3799], ["O", 0.0845, 0.5016, 0.5286], ["Al", 0.1185, 0.5598, 0.31], ["Ti", 0.662, 0.5314, 0.5953], ["Al", 0.1995, 0.4241, 0.7386], ["O", 0.4213, 0.9719, 0.6319], ["O", 0.0633, 0.5781, 0.6271], ["O", 0.2757, 0.988, 0.7304], ["Ti", 0.5582, 0.3116, 0.5215], ["O", 0.5946, 0.8668, 0.6624], ["O", 0.5255, 0.9432, 0.3136], ["O", 0.1191, 0.2616, 0.6599], ["O", 0.9644, 0.68, 0.6852], ["O", 0.5672, 0.9693, 0.7642], ["O", 0.8125, 0.3619, 0.6703], ["O", 0.3333, 0.7262, 0.5996], ["O", 0.6177, 0.548, 0.6587], ["Al", 0.0329, 0.7269, 0.6186], ["Ti", 0.1597, 0.987, 0.537], ["Al", 0.0586, 0.3334, 0.5008], ["O", 0.1987, 0.4954, 0.7987], ["O", 0.9363, 0.6735, 0.3781], ["O", 0.3699, 0.3284, 0.2927], ["H", 0.4228, 0.0635, 0.2793], ["H", 0.8978, 0.4954, 0.2661], ["H", 0.5283, 0.8191, 0.1951], ["H", 0.3751, 0.401, 0.2193], ["H", 0.7816, 0.6337, 0.8684], ["H", 0.0696, 0.2156, 0.7876], ["H", 0.0251, 0.6091, 0.8697], ["H", 0.3919, 0.5984, 0.9215]]}, "structure_after_r2scan": {"lattice_angstrom": [[10.97, 0.0, 0.0], [-5.485, 9.5, 0.0], [0.0, 0.0, 26.414]], "sites_fractional": [["W", 0.1763, 0.6633, 0.0549], ["S", 0.8435, 0.3308, 0.9952], ["S", 0.8428, 0.3307, 0.1142], ["W", 0.3432, 0.9974, 0.0542], ["S", 0.0102, 0.6636, 0.9952], ["S", 0.0096, 0.6639, 0.1141], ["W", 0.1765, 0.1637, 0.0539], ["S", 0.8436, 0.831, 0.9951], ["S", 0.8438, 0.831, 0.1141], ["W", 0.3429, 0.4971, 0.0545], ["S", 0.0093, 0.1645, 0.9951], ["S", 0.0106, 0.1638, 0.1139], ["W", 0.5106, 0.8315, 0.0544], ["S", 0.1751, 0.4966, 0.9956], ["S", 0.1772, 0.4972, 0.1144], ["W", 0.5096, 0.3305, 0.054], ["S", 0.1764, 0.9967, 0.9947], ["S", 0.1769, 0.9978, 0.1136], ["W", 0.6775, 0.6645, 0.0547], ["S", 0.3431, 0.3311, 0.9945], ["S", 0.3427, 0.3294, 0.1129], ["W", 0.8433, 0.9974, 0.0546], ["S", 0.5115, 0.6649, 0.9957], ["S", 0.5101, 0.6643, 0.1135], ["W", 0.6766, 0.1642, 0.0545], ["S", 0.3427, 0.8297, 0.9951], ["S", 0.3436, 0.8313, 0.1138], ["W", 0.8431, 0.4972, 0.0546], ["S", 0.5102, 0.1638, 0.9948], ["S", 0.5094, 0.1641, 0.1137], ["W", 0.0101, 0.8308, 0.0545], ["S", 0.6771, 0.4981, 0.995], ["S", 0.6758, 0.4967, 0.1139], ["W", 0.0097, 0.3308, 0.055], ["S", 0.6771, 0.9979, 0.9951], ["S", 0.6768, 0.9976, 0.1141], ["O", 0.4713, 0.7717, 0.228], ["O", 0.7717, 0.744, 0.4738], ["O", 0.6918, 0.8661, 0.3569], ["O", 0.6175, 0.33, 0.5953], ["Ti", 0.3205, 0.1, 0.4254], ["Al", 0.6373, 0.9376, 0.4043], ["O", 0.8131, 0.0466, 0.7212], ["O", 0.6779, 0.2261, 0.4965], ["Al", 0.0808, 0.565, 0.7846], ["O", 0.0599, 0.4259, 0.3593], ["Al", 0.127, 0.6501, 0.4876], ["O", 0.3021, 0.7929, 0.4994], ["Al", 0.1866, 0.5655, 0.5895], ["Ti", 0.7501, 0.4615, 0.8028], ["Ti", 0.2446, 0.1467, 0.3131], ["O", 0.8831, 0.1498, 0.346], ["Ti", 0.3383, 0.06, 0.6695], ["O", 0.0981, 0.2345, 0.7516], ["Al", 0.4145, 0.8176, 0.6559], ["O", 0.2643, 0.4558, 0.5822], ["O", 0.9122, 0.514, 0.3027], ["O", 0.6919, 0.2765, 0.8114], ["Ti", 0.8566, 0.692, 0.5173], ["O", 0.8996, 0.0144, 0.6315], ["Ti", 0.353, 0.89, 0.3529], ["Ti", 0.595, 0.8385, 0.2927], ["O", 0.96, 0.892, 0.5433], ["O", 0.3402, 0.2177, 0.6479], ["O", 0.9983, 0.9487, 0.73], ["O", 0.9226, 0.173, 0.5293], ["Al", 0.6456, 0.894, 0.7283], ["O", 0.1356, 0.1392, 0.5689], ["O", 0.0923, 0.4914, 0.721], ["Al", 0.3814, 0.7255, 0.4574], ["O", 0.6262, 0.7336, 0.7457], ["O", 0.6613, 0.9047, 0.468], ["O", 0.3391, 0.4717, 0.3854], ["Ti", 0.6656, 0.2428, 0.6455], ["O", 0.7135, 0.4898, 0.516], ["O", 0.7256, 0.1364, 0.6164], ["O", 0.3329, 0.5348, 0.8985], ["Al", 0.9711, 0.5221, 0.6897], ["O", 0.0022, 0.7029, 0.4767], ["O", 0.2069, 0.6016, 0.4386], ["Ti", 0.3702, 0.9101, 0.559], ["O", 0.164, 0.0085, 0.4707], ["O", 0.4676, 0.0812, 0.3969], ["O", 0.142, 0.7533, 0.7737], ["O", 0.2226, 0.7251, 0.3326], ["O", 0.4509, 0.8325, 0.4044], ["O", 0.9954, 0.3222, 0.4414], ["O", 0.8043, 0.5612, 0.862], ["O", 0.4879, 0.2593, 0.4566], ["O", 0.4771, 0.6315, 0.2983], ["Al", 0.2636, 0.5952, 0.8549], ["Al", 0.6239, 0.2169, 0.4282], ["Ti", 0.9784, 0.0863, 0.6991], ["O", 0.6563, 0.6672, 0.5628], ["O", 0.7705, 0.9311, 0.2687], ["O", 0.4451, 0.3845, 0.547], ["Ti", 0.3489, 0.8593, 0.779], ["Ti", 0.5644, 0.1371, 0.7719], ["Al", 0.939, 0.0353, 0.5644], ["Ti", 0.2407, 0.2847, 0.6151], ["Al", 0.7249, 0.9792, 0.6205], ["O", 0.0685, 0.0733, 0.2945], ["O", 0.6108, 0.4663, 0.7681], ["O", 0.7658, 0.3504, 0.3886], ["Al", 0.3645, 0.4757, 0.5227], ["Al", 0.6512, 0.7745, 0.5123], ["O", 0.3515, 0.7781, 0.7162], ["O", 0.0851, 0.5719, 0.8557], ["O", 0.2074, 0.9094, 0.3928], ["O", 0.1522, 0.8224, 0.5648], ["O", 0.4137, 0.0436, 0.8084], ["O", 0.7392, 0.9346, 0.5559], ["O", 0.2646, 0.1823, 0.381], ["O", 0.4625, 0.6515, 0.4967], ["O", 0.2219, 0.3831, 0.4816], ["O", 0.3596, 0.0743, 0.5456], ["O", 0.8707, 0.6444, 0.5911], ["O", 0.7212, 0.1181, 0.4231], ["Ti", 0.8883, 0.0005, 0.3269], ["Ti", 0.0151, 0.8281, 0.4116], ["Al", 0.891, 0.2823, 0.3866], ["O", 0.1827, 0.5369, 0.2588], ["O", 0.9053, 0.5133, 0.7655], ["O", 0.3256, 0.0273, 0.3007], ["O", 0.1495, 0.9102, 0.6522], ["Al", 0.3531, 0.5898, 0.2436], ["Ti", 0.0895, 0.8505, 0.7229], ["O", 0.3612, 0.7663, 0.8308], ["Ti", 0.7168, 0.0781, 0.5046], ["Al", 0.175, 0.438, 0.4126], ["O", 0.365, 0.4744, 0.7155], ["O", 0.3853, 0.4864, 0.2034], ["Ti", 0.5523, 0.5568, 0.7239], ["Al", 0.7925, 0.505, 0.3555], ["O", 0.5457, 0.9822, 0.5368], ["Ti", 0.4567, 0.4792, 0.3368], ["O", 0.5362, 0.1698, 0.7015], ["O", 0.6273, 0.4912, 0.3474], ["O", 0.958, 0.935, 0.3823], ["O", 0.0852, 0.5076, 0.531], ["Al", 0.1007, 0.5509, 0.3114], ["Ti", 0.6748, 0.538, 0.5983], ["Al", 0.199, 0.4223, 0.7402], ["O", 0.4192, 0.9736, 0.6311], ["O", 0.072, 0.5851, 0.6294], ["O", 0.277, 0.9959, 0.732], ["Ti", 0.5647, 0.3179, 0.5232], ["O", 0.5936, 0.8651, 0.6619], ["O", 0.5155, 0.9418, 0.3128], ["O", 0.1108, 0.2584, 0.6586], ["O", 0.9712, 0.6858, 0.6872], ["O", 0.5681, 0.9726, 0.7636], ["O", 0.81, 0.3812, 0.6734], ["O", 0.3408, 0.7312, 0.5982], ["O", 0.6216, 0.5494, 0.6607], ["Al", 0.0419, 0.7343, 0.6212], ["Ti", 0.1635, 0.9911, 0.5385], ["Al", 0.0511, 0.3376, 0.5033], ["O", 0.2015, 0.4943, 0.7999], ["O", 0.9201, 0.666, 0.3805], ["O", 0.3555, 0.3271, 0.2937], ["H", 0.4083, 0.0605, 0.2797], ["H", 0.878, 0.4903, 0.2685], ["H", 0.4686, 0.8254, 0.1998], ["H", 0.3371, 0.3883, 0.2118], ["H", 0.7518, 0.5734, 0.8888], ["H", 0.0776, 0.2058, 0.7865], ["H", 0.04, 0.6134, 0.8746], ["H", 0.414, 0.5954, 0.9186]]}, "definitions": "The barrier for holes is the channel's valence edge less the insulator's, and that for electrons is the insulator's conduction edge less the channel's. By our own rule, the glass's valence edge passes over one filled level for every 20 anions, which in oxides usually puts it 0.2 to 0.7 eV under the highest, and with nitrogen can put it further. Its conduction edge passes over up to as many empty levels that are spread over fewer than ten atoms.", "run_times": ["r²SCAN and HSE06 on the channel in our DFT code, 2 runs (3 to 12 atoms): 22 to 28 s each on 16 vCPUs (AMD EPYC, Intel Xeon).", "melt, quench and vibrations of the glass with PET-MAD, 6 runs (110 atoms): 818 to 1,363 s each on 4 vCPUs (Intel Xeon).", "r²SCAN relaxation of the glass in our DFT code, 6 runs (110 atoms): 114 to 442 s each on 16 vCPUs (AMD EPYC, Intel Xeon).", "levels of the glass in our DFT code, once with HSE06 and twice with dielectric-dependent PBE0, 6 runs (110 atoms): 258 to 387 s each on 16 vCPUs (AMD EPYC, Intel Xeon).", "melt and quench of the film with PET-MAD, 16 runs (133 atoms): 1,042 to 1,941 s each on 4 vCPUs (Intel Xeon).", "relaxation of the sheet on the film with PET-MAD and D3, 16 runs (169 atoms): 486 to 918 s each on 4 vCPUs (AMD EPYC).", "r²SCAN+rVV10 relaxation of the stack in our DFT code, 16 runs (169 atoms): 56 to 456 s each on 16 vCPUs (AMD EPYC, Intel Xeon)."]}